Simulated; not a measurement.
{"formula": "RbMnP3O9", "space_group": "R3", "property": "refractive index and optical absorption", "method": {"name": "r²SCAN+U by independent particles, moved to HSE06's gap, without excitons, local fields, phonons or spin–orbit coupling", "program": "dft", "known_error": "We have no test on magnets, and in our tests on 54 other crystals with direct gaps over 1.2 eV, it missed the refractive index measured below the gap by 3% on average."}, "notes": ["In a magnet one shift for all transitions is crude, and those within an ion's own shell, which colour many such crystals, are missing.", "The onsets share the error of HSE06's gap. We have no test on such salts of divalent manganese, and in our tests on ten ionic halides without moments, to which it gave 4 to 6 eV, HSE06 was 1.1 to 2.6 eV narrower than the measured band gap.", "The remaining notes are on the crystal's structure and ground state.", "In our tests on oxides of divalent Mn or Ni, the gap in r²SCAN with a U was mostly too narrow, by up to 1.8 eV.", "r²SCAN+U can choose the wrong magnetic order, or give one to a crystal that really has none."], "structure": {"cell": {"a": 10.541, "c": 7.136}, "sites": [["Rb", "3a", 0, 0, 0], ["Mn", "3a", 0, 0, 0.4943], ["P", "9b", 0.0993, 0.7573, 0.3574], ["O", "9b", 0.0454, 0.6935, 0.5648], ["O", "9b", 0.0773, 0.8839, 0.3213], ["O", "9b", 0.1932, 0.0865, 0.6697]], "relaxed_in": "r²SCAN+U (U = 1.7 eV on Mn)", "starting_structure": "a calculated one from the Open Quantum Materials Database"}, "values": {"refractive_index_at_long_wavelengths": 1.51, "electronic_permittivity": 2.29, "refractive_index_at_589_nm": 1.53, "refractive_index_at_589_nm_by_polarisation": {"across c": 1.53, "along c": 1.51}, "birefringence_at_long_wavelengths": 0.016, "birefringence_at_589_nm": 0.017, "abbe_number": 72, "onset_of_direct_absorption_at_1_per_μm_eV": 6.45, "onset_above_band_gap_eV": 1.17, "onset_of_direct_absorption_at_10_per_μm_eV": 8.46, "direct_absorption_at_589_nm_per_μm": 0, "efficiency_of_an_ideal_solar_cell_0.5_μm_thick_by_direct_absorption_percent": 0.0}, "ground_state": {"method": "r²SCAN+U", "program": "dft", "energy_above_hull_meV_per_atom": 0, "magnetic_order": "antiferromagnetic"}, "notes_on_the_results": {"notes": ["Every transition is moved up by 0.96 eV, which makes the least direct gap 5.32 eV, as in HSE06. The band gap in HSE06 is 5.29 eV, and without phonons nothing is absorbed between the two.", "The transition across r²SCAN+U's least direct gap is weak: its Kane energy 2|p|²/m is 0.01 eV, as a mean over polarisations (0.02 across c and 0.00 along c). That is summed over the 2 transitions within about 0.03 eV of the lowest. The first transition at that point whose mean Kane energy is 1 eV or more lies 2.40 eV higher.", "Direct absorption that is under 1 per μm, but can still matter in a thick piece, begins at the least direct gap of 5.32 eV.", "The polarisations' onsets lie close together: their spread, from where one reaches 1 per μm to where all do, is 0.01 eV."]}, "run_times": {"this_property": ["HSE06 single point with band energies (28 atoms, 3×3×3 k-mesh, bands at 4 k-points, spin-polarised): 2.3 min on 16 vCPUs (Intel Xeon).", "r²SCAN+U single point with independent-particle optics (28 atoms, 108 k-points, 196 bands, k·p interpolation between the k-points, spin-polarised): 2.2 min on 16 vCPUs (Intel Xeon).", "r²SCAN+U single point with independent-particle optics (28 atoms, 108 k-points, 1 k-point for the optics, 62 empty bands, spin-polarised): 27 s on 16 vCPUs (AMD EPYC).", "Together these used 79 vCPU-minutes."]}}